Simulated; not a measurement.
{"formula": "Bi2Te3", "space_group": "R-3m", "property": "spin–orbit splittings at the band edges", "method": {"name": "r²SCAN with spin–orbit coupling", "program": "dft", "known_error": "In our tests on 11 semiconductors with no atom heavier than tellurium, r²SCAN's split-off energies were typically 5% under the measured ones (in Carrier and Wei, arXiv:cond-mat/0403409), while its gaps are usually too narrow, and its spin splittings have had only one test against measurement (Sakano et al., arXiv:1205.3005)."}, "notes": ["The bands, and so the gap, were made self-consistent with spin–orbit coupling, with no atom moved.", "The crystal has an inversion, which with time reversal keeps every level twofold, so no band's spins are split.", "Coordinates of k are in the reciprocal axes of the conventional cell.", "The remaining notes are on the crystal's structure and ground state.", "The ground state's two gaps alone don't show whether spin–orbit coupling has inverted the bands.", "Without spin–orbit coupling, the gap in r²SCAN+rVV10 of a compound of Pb, Bi or Po can be far wider than the real one, as it is in PbTe and Bi₂Te₃.", "With spin–orbit coupling a gap in r²SCAN+rVV10 is usually too narrow, unless the bands are inverted, so it needn't be nearer the real one than the gap without."], "caution": "Some of these results are doubtful; see the notes after them.", "values": {"r²SCAN_gap_without_the_coupling_eV": 0.72, "r²SCAN_gap_with_the_coupling_eV": 0.07, "valence_top_at": "near k = (0, 0.07, 1.15)", "conduction_bottom_at": "near k = (0, 0, 0.74)", "valence_spin_splitting_meV": 0, "valence_spin_splitting_coefficient_α_eV_Å": 0, "conduction_spin_splitting_meV": 0, "conduction_spin_splitting_coefficient_α_eV_Å": 0}, "measured": ["The measured band gap is 0.175 eV, a direct gap, at 2 K, by Landau-level spectroscopy, on a film, taken here to be of the form with space group R-3m (Mohelský et al., arXiv:2004.13565, 2020).", "A measured gap includes the effects of vibrations and of spin–orbit coupling, which usually narrow it, and an optical one is lower again by the exciton's binding. Where the gap is indirect, a value that isn't said to be direct or indirect may be the lowest direct gap.", "Measured: band gap 0.13 eV (tetradymite-type, 300 K).", "Measured: band gap 0.13 eV (298 K)."], "structure": {"cell": {"a": 4.393, "c": 31.47}, "sites": [["Bi", "6c", 0, 0, 0.3982], ["Te", "3a", 0, 0, 0], ["Te", "6c", 0, 0, 0.2141]], "relaxed_in": "r²SCAN+rVV10", "starting_structure": "a measured one from the Crystallography Open Database"}, "ground_state": {"method": "r²SCAN+rVV10", "program": "dft", "energy_above_hull_meV_per_atom": 0, "magnetic_order": "none"}, "notes_on_the_results": {"notes": ["In so narrow a gap the coupling may have inverted the bands, which this calculation doesn't check.", "Without the coupling, the conduction edge at Γ has three levels within 322 meV. With it, the second pair of levels there lies 932 meV higher than the first, and the third 1.24 eV higher. The closest fit to one threefold level has a split-off energy of 1.05 eV. That doesn't count as a value, since levels so far apart may be unrelated, and fit by chance.", "Without the coupling, the valence edge isn't a threefold level that lies clear of the other bands, so it gets no split-off energy.", "The remaining notes are on the crystal's structure and ground state.", "Learned potentials relaxed some other structures of this formula and put them higher, and DFT didn't calculate them, so one may still be lower."]}, "run_times": {"this_property": ["r²SCAN single point, 2 runs (5 atoms): 3 s (64 k-points) and 7 s (338 k-points) on 4 vCPUs (Intel Xeon).", "r²SCAN single point with band energies, 2 runs (5 atoms, 144 k-points): 5 s (bands at 23 k-points) and 9 s (bands at 94 k-points) on 4 vCPUs (Intel Xeon).", "r²SCAN+SOC single point with band energies (5 atoms, 100 k-points, with a search for the band edges): 63 s on 16 vCPUs (Intel Xeon).", "Together these used 18 vCPU-minutes."]}}